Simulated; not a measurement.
{"formula": "KNiIrBr6", "space_group": "P312", "property": "Mössbauer parameters", "of": {"nucleus": "193Ir"}, "method": {"name": "r²SCAN+rVV10", "program": "dft", "known_error": "These runs use the DFT code's usual PAW data, as the ground state did."}, "notes": ["The hyperfine field rests on the calculated magnetic order, leaves out its orbital and dipolar parts, which can be as large, and isn't given as a value. It has hardly been tested at this nucleus, and may be several times off.", "Spin–orbit coupling is left out, which can move the gradients at and beside Ir. In our tests it moved some heavy elements' by next to nothing, and Bi's in Bi₂Se₃ by over half.", "The gradients are those of the magnetic state, whose order, uneven filling of the orbitals or slight distortion can give a site a gradient or an asymmetry that the structure's symmetry forbids.", "The remaining notes are on the crystal's structure and ground state.", "In our tests on five chlorides and bromides, the gap in r²SCAN with a U was up to 1.5 eV too narrow.", "With spin–orbit coupling a gap in r²SCAN+U+rVV10 is usually too narrow, so it needn't be nearer the real one than the gap without.", "r²SCAN+U+rVV10 can choose the wrong magnetic order, or give one to a crystal that really has none."], "caution": "The crystal's structure or ground state is in some doubt; see the notes after the results.", "values": {"sites": {"Ir": {"isomer_shift_mm_per_s": -1.91, "quadrupole_splitting_mm_per_s": 0.34, "Vzz_1e21_V_per_m2": 2.22, "asymmetry": 0, "Vzz_axis": "along c", "contact_hyperfine_field_T": null}}}, "structure": {"cell": {"a": 6.502, "c": 7.226}, "sites": [["K", "1a", 0, 0, 0], ["Ni", "1d", "1/3", "2/3", 0.5], ["Ir", "1f", "2/3", "1/3", 0.5], ["Br", "6l", 0.3652, 0.0069, 0.3032]], "relaxed_in": "r²SCAN+U+rVV10 (U = 2.4 eV on Ni)", "starting_structure": "a calculated one from the Alexandria database"}, "ground_state": {"method": "r²SCAN+U+rVV10", "program": "dft", "energy_above_hull_meV_per_atom": 39, "magnetic_order": "ferromagnetic", "kind_of_order_is_decided_in_this_method": false}, "notes_on_the_results": {"notes": ["The parameters are for atoms at rest. Velocities are for the γ ray of 73 keV. They are calculated without the U, on the structure and in the magnetic order that r²SCAN+U+rVV10 gave. The splitting has the sign of eQVzz, for the ground level's tabulated quadrupole moment Q of +751 mb (Stone, IAEA, INDC(NDS)-0833, 2021).", "At Ir the calculation gives a contact hyperfine field of −7.2 T, counted as positive along the crystal's net spin moment.", "By Löwdin's projections in the DFT code, Ir's d orbitals hold 7.79 electrons, and dxy + dx²−y² − (dxz + dyz)/2 − dz² is +0.02, with z along the axis of Vzz. These counts move charge from anions to cations, so they compare only between sites with like neighbours, and to about 0.03 electron. A positive imbalance makes Vzz more positive, but uneven p orbitals, which aren't counted, often outweigh it.", "The isomer shift is against Ir metal, from the density at the nucleus by a straight line that is fitted to the measured shifts of 7 sites. So few sites make the known error itself unsure, and five of them are complex ions, which we calculated in salts of our own choice.", "The remaining notes are on the crystal's structure and ground state.", "The magnetic order is undecided, since the lowest states are too close to rank with confidence.", "The gap depends on the order: in r²SCAN+U+rVV10 and on the same k-points, another state, with opposed spins and no net moment, has a gap that is 0.06 eV wider."]}, "run_times": {"this_property": ["r²SCAN+rVV10 single point with electric field gradients (9 atoms, 180 k-points, spin-polarised): 80 s on 4 vCPUs (Intel Xeon).", "r²SCAN+rVV10 single point, 2 runs (9 atoms, spin-polarised): 34 s (4×4×4 k-mesh) and 42 s (180 k-points) on 4 vCPUs (Intel Xeon).", "r²SCAN+rVV10 single point (9 atoms, 180 k-points, spin-polarised): 1.8 min on 4 vCPUs (Intel Xeon).", "Together these used 18 vCPU-minutes."]}}